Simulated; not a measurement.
{"formula": "LiV3O8", "space_group": "P2_1/m", "property": "relaxed structure and ground state", "method": {"name": "r²SCANh", "program": "dft", "in_general": "The crystal is relaxed with density functional theory in a plane-wave PAW code, using r²SCANh, a hybrid of r²SCAN with a tenth of exact exchange, with spin. DFT starts from a learned potential's guess (PET-MAD or PET-OMat) where that lies near the starting structure, and from the starting structure too where the guess goes far. A few collinear magnetic orders are tried wherever a moment survives, and the relaxation keeps the starting symmetry unless such an order lowers it. All this is at 0 K, for perfectly ordered crystals, without zero-point energy, spin–orbit coupling, a Hubbard U or long-range dispersion forces. Here r²SCAN relaxes each crystal first and searches its magnetic orders. r²SCANh then relaxes it again on a coarser k-mesh, and its energy is corrected to the usual mesh by the change that r²SCAN shows between the two. That leaves an error of about 2 meV per atom in an insulator, and up to 20 in a metal. Where both functionals give a crystal no moments and a gap of over 0.15 eV, and r²SCAN shows that the coarser mesh displaces its structure, that is corrected in the same way."}, "structure": {"cell": {"a": 6.67, "b": 3.538, "c": 11.706, "beta": 104.8}, "sites": [["Li", "2e", 0.183, 0.25, 0.1814], ["V", "2e", 0.6964, 0.25, 0.0379], ["V", "2e", 0.7306, 0.25, 0.3074], ["V", "2e", 0.8697, 0.25, 0.5812], ["O", "2e", 0.0525, 0.25, 0.4281], ["O", "2e", 0.1808, 0.25, 0.6759], ["O", "2e", 0.3928, 0.25, 0.9594], ["O", "2e", 0.505, 0.25, 0.2209], ["O", "2e", 0.6704, 0.25, 0.4507], ["O", "2e", 0.7632, 0.25, 0.6879], ["O", "2e", 0.8218, 0.25, 0.9382], ["O", "2e", 0.873, 0.25, 0.1727]], "relaxed_in": "r²SCANh", "starting_structure": "a calculated one from the Materials Project", "before_relaxation": {"space_group": "P2_1/m", "cell": {"a": 6.658, "b": 3.557, "c": 11.718, "beta": 104.44}, "sites": [["Li", "2e", 0.1839, 0.25, 0.1822], ["V", "2e", 0.6966, 0.25, 0.0385], ["V", "2e", 0.7292, 0.25, 0.307], ["V", "2e", 0.8699, 0.25, 0.5809], ["O", "2e", 0.0508, 0.25, 0.4286], ["O", "2e", 0.1827, 0.25, 0.6751], ["O", "2e", 0.3929, 0.25, 0.9582], ["O", "2e", 0.5001, 0.25, 0.2186], ["O", "2e", 0.6666, 0.25, 0.4515], ["O", "2e", 0.764, 0.25, 0.691], ["O", "2e", 0.8253, 0.25, 0.9375], ["O", "2e", 0.8752, 0.25, 0.1745]]}}, "values": {"volume_Å3_per_atom": 11.13, "density_g_per_cm3": 3.58, "band_gap_eV": 2.73, "least_direct_gap_eV": 3.09, "magnetic_order": "none"}, "notes_on_the_results": {"notes": ["Relaxed LiV₃O₈: space group P2_1/m, 24 atoms in the primitive cell, 11.13 Å³ per atom, 3.58 g/cm³", "Neighbours: Li has 6 O at 2.04 to 2.31 Å [LiO₆ octahedron, uneven bonds, angles 78 to 104°]. V1 has 5 O at 1.60 to 2.00 Å [distorted VO₅ square pyramid]. V2 has 6 O (1 at 1.58 and 5 at 1.82 to 2.25 Å) [VO₆ octahedron, uneven bonds, angles 73 to 107°]. V3 has 6 O (4 at 1.59 to 1.85, 1 at 2.09 and 1 at 2.41 Å) [VO₆ octahedron, uneven bonds, angles 76 to 107°]. O1 has 4 V (2 at 1.85, 1 at 2.25 and 1 at 2.41 Å, the nearest two 145° apart). O2 has 3 V (2 at 1.86 and 1 at 2.09 Å, the nearest two 144° apart). O3 has 3 V (2 at 1.87 and 1 at 2.00 Å). O4 has 1 V at 1.58 Å and 1 Li at 2.08 Å. O5 has 2 V at 1.75 and 1.82 Å (120° apart). O6 and O7 have 1 V at 1.59 to 1.60 Å and 2 Li at 2.25 to 2.31 Å. O8 has 2 V at 1.71 and 2.04 Å and 1 Li at 2.04 Å. The shortest V–V distance is 3.10 Å, Li–V 3.25 Å and Li–Li 3.54 Å.", "Formation energy: −2.507 eV per atom, from bcc Li (space group Im-3m), bcc V (space group Im-3m) and O₂ molecules.", "Magnetism: no moments.", "r²SCAN had relaxed the crystal to 11.22 Å³ per atom.", "Band gap (r²SCANh): 2.73 eV, indirect, from a point near k = (0.5, 0.45, −0.48) to the zone-boundary point k = (0.5, 0, 0). The least direct gap is 3.09 eV, at a point near k = (0.33, 0, −0.22). On this structure r²SCAN's gap is 1.92 eV, and its least direct gap is 2.28 eV. Here k is in the reciprocal axes of the conventional cell."]}, "run_times": {"this_calculation": ["The learned potential PET-OMat, first guess at the structure, which DFT may not use (24 atoms): 15 s on 4 vCPUs (AMD EPYC).", "r²SCAN single point, 3 runs (24 atoms): from 7 s (40 k-points, spin-polarised) to 10 s (144 k-points) on 16 vCPUs, summing to 25 s.", "r²SCAN single point (24 atoms, 18 k-points): 8 s on 4 vCPUs (AMD EPYC).", "r²SCAN relaxation (24 atoms, 40 k-points, 10 steps): 10 s on 16 vCPUs (AMD EPYC).", "r²SCANh relaxation (24 atoms, 18 k-points, 8 steps): 64 s on 16 vCPUs (Intel Xeon).", "r²SCAN single point with band energies, 2 runs (24 atoms, 40 k-points): 8 s (bands at 42 k-points) and 14 s (bands at 100 k-points) on 16 vCPUs.", "r²SCANh single point with band energies (24 atoms, 40 k-points, bands at 4 k-points): 63 s on 16 vCPUs (AMD EPYC).", "Together these used 51 vCPU-minutes."]}}